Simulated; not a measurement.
{"formula": "Mg5Zn", "space_group": "P4/mmm", "property": "surface energy and work function", "of": {"face": "(0 0 1)", "terminations": ["Mg, with Mg at 2.22 Å, Mg at 4.47 Å and Zn at 6.20 Å beneath it as cut", "Mg, with Mg at 2.25 Å and Zn at 3.98 Å beneath it as cut"]}, "method": {"name": "r²SCAN on a slab", "program": "dft", "known_error": "In our r²SCAN tests, work functions were 0.2 eV too low on average and up to 0.7 (37 faces of 16 crystals), and five elements' mean surface energies within 21% of measurement; compounds' are untested."}, "notes": ["The surface stress is rough: in our test on one face of a metal, it went from 0.8 to 1.9 N/m with the mesh and the thickness.", "The cut breaks 39.6 Mg–Mg (3.16 Å) bonds per nm², for the two new faces together.", "The slab's two sides differ, so its energy and stress are their means, and any pair of numbers is in the order of the terminations.", "The slab is bare and stoichiometric. A learned potential (PET-OMat) chose its cut and starting positions, from which r²SCAN relaxed it, with its middle held. A reconstruction may have been missed, and no other thickness was tried."], "structure": {"cell": {"a": 3.18, "c": 12.398}, "sites": [["Mg", "1a", 0, 0, 0], ["Mg", "2g", 0, 0, 0.3603], ["Mg", "2h", 0.5, 0.5, 0.1789], ["Zn", "1d", 0.5, 0.5, 0.5]], "relaxed_in": "r²SCAN", "starting_structure": "a calculated one from the Alexandria database", "slab": {"atoms": 6, "thickness_A": 12.4, "surface_cell": {"a": 3.18, "b": 3.18, "gamma": 90.0}}}, "values": {"mean_surface_energy_J_per_m2": 0.76, "work_function_eV": [3.68, 3.57], "mean_tensile_surface_stress_averaged_over_directions_N_per_m": 0.8, "outer_atoms_move_out_from_slab_middle_A": [{"Mg": 0.04}, {"Mg": -0.06}]}, "ground_state": {"method": "r²SCAN", "program": "dft", "energy_above_hull_meV_per_atom": 32, "magnetic_order": "none"}, "notes_on_the_results": {"notes": ["Another cut of this face gives 0.76 J/m², as the mean of its two sides."]}, "run_times": {"this_property": ["The learned potential PET-OMat, first guess at the structure, which DFT may not use (6 atoms): 10 s on 4 vCPUs (AMD EPYC).", "The learned potential PET-OMat, screening and relaxations of candidate slabs, 3 runs (at most 112 atoms): from 19 s (1 face) to 2.9 min (14 faces) on 16 vCPUs, summing to 4.6 min.", "r²SCAN relaxation in a fixed cell, 4 runs (cell with vacuum): from 54 s (30 atoms, 36 k-points, 4 steps) to 78 s (60 atoms, 24 k-points, 4 steps) on 16 vCPUs (Intel Xeon), summing to 4.3 min.", "r²SCAN relaxation in a fixed cell, 2 runs (6 atoms, 144 k-points, cell with vacuum, 4 steps): 18 s each on 4 vCPUs (Intel Xeon).", "r²SCAN single point, 5 runs: from 31 s (12 atoms, 1,071 k-points) to 79 s (30 atoms, 85 k-points, cell with vacuum) on 16 vCPUs, summing to 4.7 min.", "r²SCAN single point, 5 runs (6 atoms): from 16 s (289 k-points, cell with vacuum) to 32 s (1,768 k-points) on 4 vCPUs (Intel Xeon), summing to 1.8 min.", "Together these used 3.8 vCPU-hours.", "These runs were for 6 cuts of its faces together."]}}